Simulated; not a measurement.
{"formula": "MgC2S2O6F6", "space_group": "R-3", "property": "dielectric response", "method": {"name": "r²SCAN perturbation theory for the field, and r²SCAN+rVV10 finite displacements for the vibrations, at 0 K", "program": "dft", "known_error": "In our tests against measurements, in r²SCAN, electronic permittivities of main-group and closed-shell compounds were typically 4% too high (65 crystals), and static ones under 20 were 4% off (85, mostly measured at room temperature)."}, "notes": ["The indices and the reflectance, at normal incidence, hold well below the gap and above the vibrations, and the polarisability is by Clausius and Mossotti's relation. A single permittivity is a mean over directions, and the single index and the reflectance follow from the mean electronic permittivity. The principal indices are listed lowest first, and the birefringence is their spread.", "Tensors have x along a and y in the plane of a and b, and a Born tensor is that of the atom at its site's listed position, with a row for each direction of the field.", "The listed frequencies are harmonic, at Γ and transverse, with each degenerate set given once. Stability away from Γ wasn't calculated.", "The remaining notes are on the crystal's structure and ground state.", "The gap in r²SCAN+rVV10 is typically 20 to 30% too narrow, by our tests."], "structure": {"cell": {"a": 4.942, "c": 30.427}, "sites": [["Mg", "3a", 0, 0, 0], ["C", "6c", 0, 0, 0.2211], ["S", "6c", 0, 0, 0.2817], ["O", "18f", 0.0301, 0.4039, 0.3734], ["F", "18f", 0.0294, 0.2671, 0.2066]], "relaxed_in": "r²SCAN+rVV10", "starting_structure": "a calculated one from the Materials Cloud three-dimensional crystals database, as copied in the data set Massive Atomic Diversity"}, "values": {"static_permittivity": 3.27, "electronic_permittivity": 2.11, "ionic_permittivity": 1.16, "refractive_index": 1.45, "principal_refractive_indices": [1.446, 1.455, 1.455], "birefringence": 0.009, "reflectance_below_the_gap": 0.034, "electronic_polarisability_Å3_per_formula_unit": 13.8, "static_permittivity_tensor": [[3.42, 0, 0], [0, 3.42, 0], [0, 0, 2.97]], "electronic_permittivity_tensor": [[2.12, 0, 0], [0, 2.12, 0], [0, 0, 2.09]], "born_charges_e": [{"site": "Mg", "mean": 2.29, "tensor": [[2.44, -0.36, 0], [0.36, 2.44, 0], [0, 0, 2.0]]}, {"site": "C", "mean": 1.92, "tensor": [[1.89, 0, 0], [-0.01, 1.89, 0], [0, 0, 1.99]]}, {"site": "S", "mean": 2.81, "tensor": [[3.17, 0.17, 0], [-0.17, 3.17, 0], [0, 0, 2.09]]}, {"site": "O", "mean": -1.29, "tensor": [[-1.43, -0.53, -0.36], [-0.54, -1.43, -0.32], [-0.37, -0.36, -1.01]]}, {"site": "F", "mean": -0.67, "tensor": [[-0.43, 0.28, -0.16], [0.28, -0.9, 0.37], [-0.14, 0.31, -0.69]]}], "infrared_active_frequencies_cm-1": [60, 63, 192, 216, 283, 300, 383, 426, 523, 593, 616, 770, 1035, 1163, 1221, 1248], "permittivity_that_each_adds": [0.03, 0.0, 0.03, 0.2, 0.01, 0.21, 0.15, 0.08, 0.03, 0.02, 0.1, 0.0, 0.07, 0.06, 0.0, 0.16], "other_optical_frequencies_cm-1": [58, 72, 118, 135, 228, 235, 350, 368, 522, 586, 652, 768, 1087, 1167, 1222, 1243], "highest_polar_longitudinal_frequency_cm-1": 1330}, "ground_state": {"method": "r²SCAN+rVV10", "program": "dft", "energy_above_hull_meV_per_atom": 144, "magnetic_order": "none"}, "notes_on_the_results": {"notes": ["Of the 1.16 that the ions add to the mean permittivity, 0.21 comes from the vibration at 300 cm⁻¹ (kinetic energy 47% Mg and 43% F), 0.20 from that at 216 cm⁻¹ (57% O, 30% F and 10% Mg) and 0.16 from that at 1248 cm⁻¹ (57% O and 42% S). The polar vibrations' mean frequency, weighted by what each adds and taken over inverse squares, is 340 cm⁻¹. That leaves out those under 192 cm⁻¹, which together add only 0.03.", "The lowest optical vibration's kinetic energy is 82% F, and the highest one's 57% O and 42% S.", "The structure's symmetry forbids piezoelectricity."]}, "run_times": {"this_property": ["r²SCAN+rVV10 finite-difference Γ-point phonons with their ground state (17 atoms, 49 k-points): 70 s on 16 vCPUs (AMD EPYC).", "r²SCAN DFPT permittivity and Born charges with their ground state (17 atoms, 49 k-points, further k-points of its own for the field's response): 9 s on 16 vCPUs (AMD EPYC).", "Together these used 21 vCPU-minutes."]}}